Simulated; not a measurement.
{"formula": "WMoF6", "space_group": "R-3", "property": "electronic permittivity and Born charges", "method": {"name": "HSE06 perturbation theory, with the ions held, on the structure from r²SCAN+U (U = 3 eV on W and 2.7 eV on Mo), in its magnetic order", "program": "dft", "known_error": "In our tests of HSE06 on 15 magnetic insulators, beside four in which it gave no value or didn't finish, the electronic permittivity was typically 6% from the measured one, and no crystal's mean error was much over 10%, except in two compounds of Eu, whose values were 20 and 51% too high, but no tested crystal had a moment on a 4d or 5d metal."}, "notes": ["The indices and the reflectance, at normal incidence, hold well below the gap and above the vibrations, and the polarisability is by Clausius and Mossotti's relation. A single permittivity is a mean over directions, and the single index and the reflectance follow from the mean electronic permittivity. The principal indices are listed lowest first, and the birefringence is their spread.", "Tensors have x along a and y in the plane of a and b, and a Born tensor is that of the atom at its site's listed position, with a row for each direction of the field.", "The structure's stability wasn't tested in HSE06.", "The values leave out spin–orbit coupling.", "The remaining notes are on the crystal's structure and ground state.", "The gap in r²SCAN+U may be too narrow, but a U on Mo or W can also open a gap in a crystal that is really a metal.", "The magnetic orders were compared without spin–orbit coupling, which is strong on W, and can change which is lowest.", "r²SCAN+U can choose the wrong magnetic order, or give one to a crystal that really has none."], "structure": {"cell": {"a": 5.159, "c": 14.804}, "sites": [["W", "3a", 0, 0, 0], ["Mo", "3b", 0, 0, 0.5], ["F", "18f", -0.0006, 0.3571, 0.2493]], "relaxed_in": "r²SCAN+U (U = 3 eV on W and 2.7 eV on Mo)", "starting_structure": "a calculated one from the Alexandria database"}, "values": {"electronic_permittivity": 2.75, "refractive_index": 1.66, "principal_refractive_indices": [1.642, 1.642, 1.693], "birefringence": 0.051, "reflectance_below_the_gap": 0.061, "electronic_polarisability_Å3_per_formula_unit": 10.0, "electronic_permittivity_tensor": [[2.7, 0, 0], [0, 2.7, 0], [0, 0, 2.87]], "born_charges_e": [{"site": "W", "mean": 3.39, "tensor": [[3.23, -0.38, 0], [0.38, 3.23, 0], [0, 0, 3.7]]}, {"site": "Mo", "mean": 3.67, "tensor": [[3.52, 0.5, 0], [-0.5, 3.52, 0], [0, 0, 3.96]]}, {"site": "F", "mean": -1.18, "tensor": [[-1.4, -0.5, 0.9], [-0.47, -0.85, 0.51], [0.84, 0.51, -1.28]]}]}, "ground_state": {"method": "r²SCAN+U", "program": "dft", "energy_above_hull_meV_per_atom": 0, "magnetic_order": "ferrimagnetic"}, "run_times": {"this_property": ["HSE06 single point (8 atoms, 25 k-points, spin-polarised): 8 s on 16 vCPUs (AMD EPYC).", "HSE06 DFPT permittivity and Born charges with their ground state (8 atoms, 25 k-points, further k-points of its own for the field's response, spin-polarised): 73 s on 16 vCPUs (AMD EPYC).", "Together these used 22 vCPU-minutes."]}}